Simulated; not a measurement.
{"formula": "IrF4", "space_group": "P2_12_12_1", "property": "effective masses", "method": {"name": "r²SCAN without spin–orbit coupling or phonons, as the bare bands' conductivity masses, averaged over each edge's carriers at 300 K", "program": "The DFT code and BoltzTraP2 26.3.1"}, "notes": ["A carrier's mass is the harmonic mean over directions.", "The distance to the next band is the least at one k-point, among the states within 0.1 eV of the edge.", "A density-of-states mass is that of one band with both spins which would hold as many carriers.", "Spin–orbit coupling on its heavy atoms can change the masses markedly.", "The moments are held in their order, which a real crystal may have lost at 300 K. Another order, even of nearly the same energy, can halve or double a heavy mass.", "Values are capped at 50 mₑ. A heavier mass is only rough, and the interpolation's noise can make it far too light.", "Coordinates of k are in the reciprocal axes of the conventional cell.", "The remaining notes are on the crystal's structure and ground state.", "With spin–orbit coupling a gap in r²SCAN is usually too narrow, so it needn't be nearer the real one than the gap without.", "The magnetic orders were compared without spin–orbit coupling, which is strong on Ir, and can change which is lowest.", "r²SCAN can choose the wrong magnetic order, or give one to a crystal that really has none."], "caution": "Some of these results are doubtful; see the notes after them.", "structure": {"cell": {"a": 4.98, "b": 5.502, "c": 9.152}, "sites": [["Ir", "4a", 0.1624, 0.1284, 0.1216], ["F", "4a", 0.0319, 0.8622, 0.7376], ["F", "4a", 0.0278, 0.8362, 0.2305], ["F", "4a", 0.1804, 0.0844, 0.49], ["F", "4a", 0.1784, 0.6104, 0.4982]], "relaxed_in": "r²SCAN", "starting_structure": "a calculated one from the Open Quantum Materials Database"}, "values": {"electron_mass_mₑ": 7.2, "electron_masses_by_direction_mₑ": {"along c": 4.5, "along a": 9.6, "along b": 11}, "electron_density_of_states_mass_mₑ": 5.9, "effective_density_of_conduction_states_at_300_K_per_cm3": 3.6e+20, "conduction_bottom_at": "near k = (0.33, 0, 0)", "distance_to_the_next_conduction_band_of_its_spin_eV": 0.0, "distance_to_the_conduction_bottom_of_the_other_spin_eV": 1.3, "hole_mass_mₑ": 16, "hole_masses_by_direction_mₑ": {"along b": 7.5, "along c": 25, "along a": "over 50"}, "hole_density_of_states_mass_mₑ": 15, "effective_density_of_valence_states_at_300_K_per_cm3": 1.4e+21, "valence_top_at": "near k = (0.33, 0, 0)", "distance_to_the_next_valence_band_of_its_spin_eV": 0.0, "distance_to_the_valence_top_of_the_other_spin_eV": 0.2}, "ground_state": {"method": "r²SCAN", "program": "dft", "energy_above_hull_meV_per_atom": 19, "magnetic_order": "ferromagnetic"}, "notes_on_the_results": {"notes": ["Holes, whose edge lies at a point near k = (0.33, 0, 0): 7.51 mₑ along b, 25.4 along c and 76 along a, with a harmonic mean of 16.2. Their density-of-states mass, that of one band with both spins which would hold as many carriers as all their valleys do, is 14.6 mₑ. At the edge's own wavevector, the next band of its spin lies 0.03 eV lower. Among the states within 0.1 eV of the edge, that vertical distance falls to zero. The other spin's edge lies about 0.20 eV lower.", "The gap of these bands, 0.63 eV, is well under HSE06's, 2.20, so their edges may be other states than the real ones, or have other shapes.", "The remaining notes are on the crystal's structure and ground state.", "Another structure of this formula, one from the Materials Project in space group Fdd2, lies 19 meV per atom below the crystal.", "Without a U, the gap in r²SCAN of a compound with moments on an open d shell can be several times too narrow."], "on_the_method": {"known_error": "We have no test on magnets or on bands as narrow as its electrons' and holes', whose masses depend strongly on the functional, and whose real carriers often hop as small polarons."}}, "run_times": {"this_property": ["r²SCAN single point with band energies, 6 runs (20 atoms, 160 k-points, spin-polarised): from 26 s (bands at 50 k-points) to 92 s (bands at 320 k-points) on 16 vCPUs (AMD EPYC), summing to 5.8 min.", "BoltzTraP2, band interpolation and Boltzmann transport (20 atoms, 18 bands, 406 irreducible k-points): 7 s on 4 vCPUs (AMD EPYC).", "Together these used 94 vCPU-minutes."]}}